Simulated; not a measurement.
{"formula": "Ba2PaWO6", "space_group": "Fm-3m", "property": "relaxed structure and formation energy", "method": {"name": "r²SCAN+U (U = 3 eV on W)", "program": "dft", "known_error": "On oxides and halides with a U in our tests, it missed measured formation enthalpies by 0.03 eV per atom and volumes by 1% on average."}, "notes": ["A learned potential took the relaxation's first steps, and DFT finished it. No distortion of lower symmetry was looked for, except any that an order of spins or orbitals brings, so the crystal may be unstable against one.", "The values with spin–orbit coupling rest on a further run, with no atom moved and the spins started along c. All the others leave it out.", "The hull is built from a list of measured and predicted phases of these elements, in the same method. Most of those were relaxed by a learned potential and then loosely by DFT, which in a few left the potential's cell as it was.", "The energies of the metals with a U, and of O₂, F₂ and Cl₂, each have a shift that is fitted to measured formation enthalpies.", "The formation energy is relative to bcc Ba, tetragonal Pa, W's fitted energy and O₂'s fitted energy.", "Our list of phases has no other structure of this formula, so none was compared.", "Few compounds of Pa have been made, so a missing competing phase is likelier than usual.", "Protactinium has no stable isotope, so this crystal is radioactive.", "Its gap is called direct or indirect in the zone of the magnetic cell, which is twice as large as the crystal's primitive cell and folds its bands.", "The formation energy isn't corrected for spin–orbit coupling.", "The gap in r²SCAN+U may be too narrow, but a U on Mo or W can also open a gap in a crystal that is really a metal.", "The magnetic orders were compared without spin–orbit coupling, which is strong on W, and can change which is lowest.", "r²SCAN+U can choose the wrong magnetic order, or give one to a crystal that really has none."], "caution": "Some of these results are doubtful; see the notes after them.", "values": {"formation_energy_eV_per_atom": -3.176, "energy_above_hull_meV_per_atom": 78, "band_gap_eV": 1.29, "gap_is_direct": true, "least_direct_gap_eV": 1.29, "density_g_per_cm3": 8.31, "volume_Å3_per_atom": 15.71, "magnetic_order": "antiferromagnetic", "kind_of_order_is_decided_in_this_method": true, "net_moment_μB_per_formula_unit": 0.0, "band_gap_with_spin_orbit_eV": 1.26, "dimensions_of_bonding": 3, "is_polar": false, "nearest_neighbours_Å": {"W–O": 2.11, "Pa–O": 2.17, "Ba–O": 3.03}, "neighbours": {"Ba": "12 O at 3.03 Å [BaO₁₂ cuboctahedron]", "Pa": "6 O at 2.17 Å [PaO₆ octahedron]", "W": "6 O at 2.11 Å [WO₆ octahedron]", "O": "1 W at 2.11 Å, 1 Pa at 2.17 Å and 4 Ba at 3.03 Å"}, "shortest_distances_of_other_pairs_Å": {"Ba–Pa": 3.71, "Ba–W": 3.71}, "lowest_mixture_of_other_formulas": [{"formula": "Ba2Pa2O7", "space_group": "Imma", "share_of_atoms": 0.55, "formation_energy_eV_per_atom": -3.789, "structure_is_by_analogy": true}, {"formula": "Ba2WO5", "space_group": "Pnma", "share_of_atoms": 0.4, "formation_energy_eV_per_atom": -2.924, "structure_is_from": "the Materials Project"}, {"formula": "W", "share_of_atoms": 0.05}], "energy_above_that_mixture_meV_per_atom": 78}, "structure": {"cell": {"a": 8.565}, "sites": [["Ba", "8c", 0.25, 0.25, 0.25], ["Pa", "4a", 0, 0, 0], ["W", "4b", 0.5, 0.5, 0.5], ["O", "24e", 0.2532, 0, 0]], "relaxed_in": "r²SCAN+U (U = 3 eV on W)", "before_relaxation": {"source": "a calculated one from the Alexandria database", "space_group": "Fm-3m", "cell": {"a": 8.679}, "sites": [["Ba", "8c", 0.25, 0.25, 0.25], ["Pa", "4a", 0, 0, 0], ["W", "4b", 0.5, 0.5, 0.5], ["O", "24e", 0.251, 0, 0]]}}, "notes_on_the_results": {"notes": ["Through its 12 O, Ba shares faces with 6 Ba, 4 Pa and 4 W, and corners with 12 Ba. Through its 6 O, Pa shares faces with 8 Ba, and corners with 6 W. Through its 6 O, W shares faces with 8 Ba, and corners with 6 Pa.", "The lowest calculated mixture of competing phases rests on the fitted energy of W, with which that metal's compounds are usually off by 0.1 eV for each of its atoms, and seldom by over 0.3. Alloys and other metal-rich compounds of W are left out in r²SCAN+U, and one of them might lower the mixture.", "Occupations of the d shells' natural orbitals, out of 1 for each spin, with U = 3 eV on W: W, majority 0.95 × 3, 0.29 × 2 and minority 0.26 × 2, 0.12 × 2, 0.11."]}, "run_times": {"relaxation_and_ground_state": ["The learned potential PET-MAD, first guess at the structure, which DFT may not use (10 atoms): 14 s on 4 vCPUs (AMD EPYC).", "r²SCAN+U single point, 9 runs: from 4 s (10 atoms, 4×4×4 k-mesh, light settings) to 67 s (20 atoms, 108 k-points, spin-polarised) on 4 vCPUs, summing to 3.2 min.", "r²SCAN+U search for the lowest filling of the orbitals (10 atoms, 16 k-points, spin-polarised, light settings): 14 s on 4 vCPUs (Intel Xeon).", "r²SCAN+U relaxation (10 atoms, 5×5×5 k-mesh, spin-polarised, 5 steps): 42 s on 4 vCPUs (AMD EPYC).", "r²SCAN+U single point with band energies, 3 runs (20 atoms, 108 k-points, spin-polarised): from 29 s (bands at 30 k-points) to 32 s (bands at 61 k-points) on 16 vCPUs (AMD EPYC), summing to 92 s.", "r²SCAN+U single point with band energies (20 atoms, 36 k-points, bands at 10 k-points, spin-polarised): 41 s on 4 vCPUs (AMD EPYC).", "r²SCAN+U+SOC single point with band energies (20 atoms, 36 k-points, bands at 10 k-points): 90 s on 16 vCPUs (AMD EPYC).", "Together these used 69 vCPU-minutes."]}}